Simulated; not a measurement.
{"material": "amorphous SiO₂/largely crystalline HfO₂ with an oxide layer of 50% Ga and 50% In", "family": "dipole layers between amorphous silica and largely crystalline hafnia", "design": {"dopant": "Ga", "codopant": "In", "share": 50}, "added_cations_1e14_per_cm2": {"Ga": 3.63, "In": 3.63}, "method": "Learned potentials made this structure. NEP89 quenched the two films, and PET-MAD relaxed them, and then, with every mass set to 25 u, melted the middle of the stack at 5000 K, held it at 3200 K for 4.5 ps, cooled it to 1400 K in 9 ps and then to 100 K, and relaxed it. r²SCAN at 500 eV (PAW, Γ point, dipole correction) then relaxed it for up to 12 steps, towards 0.12 eV/Å. Atoms tagged 0 stayed where the potentials put them, and those tagged 2 moved as one body. The undoped stacks' and crystalline oxides' values were calculated beforehand in the DFT code, with the same PAW files. A threshold shift is the vacuum step of a blank, which is the same stack with a layer of HfO₂, less this stack's.", "check_against_measurements": "This method missed its check: for six elements, differences between mean shifts were 0.32 V off, where 0.25 was allowed and predicting no change gives 0.44. That supports a large change's direction, and not its size. The other quantities are unchecked. No measured shift was compared for Ga. No measured shift was compared for In.", "limits": "There is no silicon channel, gate metal or fixed charge, and the layer was put at the interface by hand. The potentials have no explicit long-range electrostatics. PET-MAD's energies favour large dipoles more than r²SCAN's do, so it probably exaggerates differences between layers. The slab's free faces can set its gap. The melt's height is fixed by an assumed volume for each oxide, which the added thickness mostly repeats.", "note": "This is one small glass. Its step scatters from glass to glass by 0.6 to 1.2 V, depending on the layer, so only the mean of many is a prediction. A state's shares are as the DFT code divides it among the atoms, and another division would give other shares.", "zero_of_the_shifts": "The blank only adds HfO₂ to HfO₂, which should shift nothing, yet its vacuum step lies 0.26 ± 0.05 V from that of the stack with no layer, for an unknown cause. So the zero of these shifts is unsure by about that much, and those from the blank were mostly more negative than the measured ones. This layer's mean shift is negative from the blank and positive from the stack with no layer, so the calculation doesn't show which way it moves a threshold.", "threshold_shift_of_all_cells_V": {"mean": -0.091, "standard_error": 0.069, "cells": 128, "mean_from_the_stack_with_no_layer": 0.173}, "r2SCAN": {"vacuum_step_hafnia_less_silica_eV": -1.572, "slab_gap_eV": 3.351, "highest_filled_state_shares": {"Si": 0.0, "O": 0.95, "Hf": 0.03, "In": 0.02, "Ga": 0.0}, "lowest_empty_state_shares": {"Si": 0.02, "O": 0.53, "Hf": 0.06, "In": 0.3, "Ga": 0.08}, "threshold_shift_V": 0.044, "largest_force_left_eV_per_angstrom": 0.076, "dopants": {"Ga": {"effective_coordination_number": 4.13, "oxygen_bond_angstrom": 1.878, "share_of_its_oxygens_on_Si": 0.2, "share_of_its_oxygens_on_Hf": 0.67}, "In": {"effective_coordination_number": 4.58, "oxygen_bond_angstrom": 2.109, "share_of_its_oxygens_on_Si": 0.27, "share_of_its_oxygens_on_Hf": 0.53}}, "Si_O_Si_bridges": 44, "oxygens_on_one_Si": 8, "O_O_bonds": 0}, "structure_from_the_learned_potentials": {"cell_angstrom": [10.5, 10.5, 29.0], "elements": "Si O O O O O O O O O Si O Si O O Si Si Si O O O O Si O O O O O Si O O Si O O O Si Si O O O O O O O O Si O Si O O Si Si Si O Si Si Si Si O O Si O O Si O O O Si O O Si O O O Hf Hf Hf O O Hf Hf O O O O Hf O O O Hf O O Hf O O O Hf O O Hf Hf Hf O Hf O O O O Hf O Hf O O O Hf Hf O O O O Hf O Hf O Hf O O O O Hf O O O O O O O Hf O O O O Hf Hf In O Ga O O O Ga In Ga O Ga O O O In O O O In O", "tags": "10111111100010110000100100100100111111000100100010111111100011001100011121121111111122221112121212122121122122222111212221212212122211211121122211111111111111111111", "positions_angstrom": [[6.854, 4.431, 11.865], [1.604, 3.578, 8.743], [8.942, 1.48, 9.988], [1.935, 2.672, 11.125], [8.048, 5.479, 12.003], [8.126, 9.629, 9.886], [7.053, 7.829, 18.082], [5.937, 4.713, 10.543], [5.657, 9.534, 10.749], [5.848, 6.997, 9.106], [1.526, 3.075, 7.21], [8.261, 9.441, 5.479], [9.045, 2.418, 11.302], [1.726, 1.472, 7.145], [10.075, 6.967, 11.945], [1.03, 6.808, 11.255], [8.939, 3.014, 6.125], [4.393, 4.19, 7.152], [9.164, 0.213, 7.602], [5.529, 4.785, 6.094], [3.843, 0.972, 10.39], [5.599, 0.946, 6.307], [9.341, 0.075, 5.984], [7.467, 0.036, 12.395], [7.541, 5.536, 7.663], [2.897, 3.779, 6.546], [5.102, 2.096, 13.353], [0.413, 10.182, 5.722], [8.28, 0.438, 8.922], [6.086, 9.432, 20.026], [4.138, 5.215, 8.385], [7.196, 8.347, 6.111], [1.332, 5.339, 10.635], [7.582, 8.018, 11.836], [1.304, 0.194, 10.236], [9.767, 1.601, 14.334], [1.694, 9.249, 9.566], [4.732, 6.939, 13.293], [1.435, 9.415, 7.962], [3.192, 10.084, 6.074], [8.231, 4.339, 5.422], [9.658, 1.848, 12.725], [5.116, 2.912, 7.848], [6.744, 0.899, 8.637], [8.496, 6.725, 9.758], [7.1, 5.345, 6.104], [7.702, 2.66, 7.149], [7.386, 6.855, 8.607], [3.208, 8.938, 10.065], [7.171, 6.848, 5.423], [1.09, 3.782, 10.285], [4.952, 5.755, 9.708], [2.378, 1.113, 11.095], [10.038, 3.57, 10.728], [4.396, 10.025, 9.9], [8.578, 6.843, 11.373], [7.206, 9.475, 11.228], [1.708, 10.411, 6.706], [7.702, 8.119, 7.64], [9.097, 1.572, 5.333], [5.823, 6.155, 14.228], [6.136, 4.701, 13.363], [4.488, 10.1, 8.303], [6.295, 1.896, 7.446], [0.935, 7.926, 10.08], [2.496, 0.462, 12.54], [5.653, 8.899, 6.129], [4.717, 10.113, 6.694], [10.487, 3.394, 6.636], [3.484, 4.662, 12.98], [3.559, 6.173, 12.415], [3.947, 6.259, 10.836], [4.655, 5.95, 23.667], [10.068, 7.035, 15.965], [8.233, 7.462, 19.674], [6.094, 9.453, 22.14], [2.185, 4.049, 19.559], [2.147, 7.006, 12.435], [1.858, 6.61, 17.474], [7.374, 0.494, 19.585], [5.138, 7.818, 19.067], [5.626, 2.68, 16.067], [3.923, 0.505, 17.577], [6.438, 6.193, 20.016], [2.214, 5.952, 23.615], [0.844, 2.452, 22.135], [9.906, 9.452, 23.666], [4.979, 0.703, 21.849], [8.799, 5.59, 18.95], [4.341, 3.516, 14.397], [1.538, 9.286, 17.709], [10.228, 7.702, 21.852], [4.951, 2.372, 18.13], [4.98, 7.701, 21.853], [10.22, 7.639, 18.836], [10.23, 4.203, 21.851], [1.932, 7.717, 19.325], [2.214, 2.452, 23.608], [3.732, 6.325, 19.131], [8.76, 4.2, 23.244], [6.097, 2.452, 22.145], [7.242, 4.315, 19.345], [9.906, 5.951, 23.666], [10.389, 6.063, 17.602], [1.188, 1.532, 17.711], [4.979, 4.2, 21.852], [2.255, 0.699, 21.653], [3.258, 3.809, 17.788], [0.845, 5.952, 22.14], [2.214, 9.455, 23.613], [3.507, 4.199, 23.241], [7.464, 2.454, 23.622], [7.507, 4.197, 21.66], [2.67, 9.512, 15.208], [3.67, 5.732, 17.004], [1.622, 3.066, 16.259], [7.507, 0.707, 21.66], [0.823, 2.688, 20.017], [7.506, 7.701, 21.659], [4.654, 9.451, 23.664], [3.508, 0.7, 23.238], [8.396, 3.302, 17.753], [6.094, 5.95, 22.142], [2.869, 2.071, 15.03], [3.508, 7.7, 23.242], [7.464, 9.455, 23.613], [8.633, 9.397, 19.837], [2.257, 4.203, 21.654], [3.529, 9.039, 19.452], [8.759, 7.701, 23.242], [9.908, 2.45, 23.664], [10.228, 0.701, 21.848], [9.189, 9.56, 16.555], [6.62, 1.037, 17.791], [4.655, 2.449, 23.667], [5.71, 4.313, 18.192], [0.617, 4.123, 17.851], [2.53, 0.388, 19.117], [7.464, 5.953, 23.615], [9.194, 1.153, 19.008], [2.564, 4.694, 15.612], [2.257, 7.701, 21.658], [0.844, 9.452, 22.139], [8.76, 0.701, 23.243], [0.625, 8.864, 15.805], [6.392, 2.421, 19.929], [2.188, 0.517, 14.256], [5.862, 9.806, 15.453], [7.562, 2.989, 11.707], [4.497, 7.854, 17.099], [7.41, 2.242, 16.553], [7.472, 8.475, 16.104], [4.185, 9.581, 16.338], [1.089, 9.581, 20.066], [10.167, 2.568, 18.469], [7.045, 7.008, 14.758], [1.203, 5.818, 19.991], [10.48, 2.81, 15.16], [6.374, 0.695, 13.943], [5.012, 5.41, 15.452], [8.211, 1.495, 14.996], [0.3, 0.307, 14.577], [10.123, 9.851, 18.455], [3.497, 2.15, 19.59]]}, "structure_after_r2SCAN": {"cell_angstrom": [10.5, 10.5, 29.0], "elements": "Si O O O O O O O O O Si O Si O O Si Si Si O O O O Si O O O O O Si O O Si O O O Si Si O O O O O O O O Si O Si O O Si Si Si O Si Si Si Si O O Si O O Si O O O Si O O Si O O O Hf Hf Hf O O Hf Hf O O O O Hf O O O Hf O O Hf O O O Hf O O Hf Hf Hf O Hf O O O O Hf O Hf O O O Hf Hf O O O O Hf O Hf O Hf O O O O Hf O O O O O O O Hf O O O O Hf Hf In O Ga O O O Ga In Ga O Ga O O O In O O O In O", "tags": "10111111100010110000100100100100111111000100100010111111100011001100011121121111111122221112121212122121122122222111212221212212122211211121122211111111111111111111", "positions_angstrom": [[6.72, 4.452, 11.814], [1.604, 3.578, 8.743], [8.94, 1.535, 9.899], [1.79, 2.784, 11.132], [7.926, 5.483, 12.006], [8.096, 9.654, 9.911], [6.595, 7.995, 17.75], [5.78, 4.77, 10.542], [5.567, 9.665, 10.768], [5.848, 6.997, 9.106], [1.526, 3.075, 7.21], [8.261, 9.441, 5.479], [8.939, 2.541, 11.146], [1.726, 1.472, 7.145], [9.95, 7.014, 11.967], [0.878, 6.907, 11.214], [8.939, 3.014, 6.125], [4.393, 4.19, 7.152], [9.164, 0.213, 7.602], [5.529, 4.785, 6.094], [3.738, 1.108, 10.274], [5.599, 0.946, 6.307], [9.341, 0.075, 5.984], [7.405, 0.009, 12.418], [7.541, 5.536, 7.663], [2.897, 3.779, 6.546], [4.809, 2.188, 13.006], [0.413, 10.182, 5.722], [8.28, 0.438, 8.922], [5.622, 9.574, 19.654], [4.138, 5.215, 8.385], [7.196, 8.347, 6.111], [1.198, 5.461, 10.542], [7.421, 8.008, 11.777], [1.193, 0.344, 10.111], [9.425, 1.692, 14.139], [1.601, 9.354, 9.57], [4.619, 7.017, 13.112], [1.435, 9.415, 7.962], [3.192, 10.084, 6.074], [8.231, 4.339, 5.422], [9.518, 1.964, 12.549], [5.116, 2.912, 7.848], [6.744, 0.899, 8.637], [8.478, 6.716, 9.768], [7.1, 5.345, 6.104], [7.702, 2.66, 7.149], [7.386, 6.855, 8.607], [3.102, 9.078, 10.115], [7.171, 6.848, 5.423], [0.996, 3.886, 10.229], [4.88, 5.825, 9.678], [2.271, 1.239, 10.986], [9.913, 3.707, 10.575], [4.31, 10.131, 9.888], [8.462, 6.848, 11.382], [7.121, 9.498, 11.21], [1.708, 10.411, 6.706], [7.702, 8.119, 7.64], [9.097, 1.572, 5.333], [5.597, 6.154, 14.09], [5.961, 4.694, 13.282], [4.488, 10.1, 8.303], [6.295, 1.896, 7.446], [0.779, 8.08, 10.103], [2.392, 0.5, 12.389], [5.653, 8.899, 6.129], [4.717, 10.113, 6.694], [10.487, 3.394, 6.636], [3.311, 4.782, 12.721], [3.42, 6.311, 12.241], [3.807, 6.437, 10.675], [4.163, 6.092, 23.287], [9.691, 7.142, 15.584], [7.784, 7.607, 19.315], [5.602, 9.595, 21.76], [1.724, 4.223, 19.19], [2.016, 7.13, 12.356], [1.401, 6.726, 17.139], [6.938, 0.612, 19.22], [4.673, 7.927, 18.741], [5.247, 2.781, 15.728], [3.509, 0.605, 17.232], [5.967, 6.324, 19.649], [1.721, 6.094, 23.236], [0.351, 2.594, 21.755], [9.414, 9.594, 23.287], [4.487, 0.845, 21.469], [8.328, 5.737, 18.584], [4.036, 3.552, 14.111], [1.106, 9.408, 17.362], [9.736, 7.844, 21.472], [4.516, 2.488, 17.802], [4.488, 7.843, 21.474], [9.753, 7.784, 18.44], [9.737, 4.345, 21.471], [1.465, 7.852, 18.951], [1.721, 2.594, 23.228], [3.26, 6.415, 18.807], [8.267, 4.342, 22.864], [5.604, 2.594, 21.765], [6.786, 4.458, 18.98], [9.414, 6.093, 23.287], [9.925, 6.184, 17.236], [0.783, 1.662, 17.39], [4.487, 4.342, 21.473], [1.763, 0.841, 21.273], [2.814, 3.926, 17.43], [0.352, 6.095, 21.761], [1.721, 9.597, 23.234], [3.015, 4.341, 22.861], [6.972, 2.596, 23.243], [7.015, 4.339, 21.28], [2.284, 9.557, 14.914], [3.224, 5.86, 16.658], [1.268, 3.224, 15.945], [7.015, 0.849, 21.28], [0.342, 2.87, 19.659], [7.014, 7.843, 21.279], [4.162, 9.593, 23.284], [3.015, 0.842, 22.858], [7.963, 3.45, 17.424], [5.601, 6.092, 21.763], [2.516, 2.185, 14.753], [3.016, 7.842, 22.862], [6.972, 9.597, 23.234], [8.199, 9.536, 19.488], [1.765, 4.345, 21.274], [3.073, 9.143, 19.098], [8.266, 7.843, 22.863], [9.415, 2.592, 23.284], [9.736, 0.843, 21.469], [8.786, 9.69, 16.203], [6.193, 1.151, 17.432], [4.162, 2.591, 23.287], [5.254, 4.429, 17.842], [0.188, 4.259, 17.495], [2.087, 0.515, 18.743], [6.972, 6.095, 23.236], [8.748, 1.29, 18.624], [2.135, 4.864, 15.256], [1.764, 7.843, 21.278], [0.352, 9.594, 21.759], [8.268, 0.843, 22.863], [0.224, 8.949, 15.474], [5.926, 2.547, 19.556], [1.833, 0.606, 14.034], [5.45, 9.874, 15.125], [7.424, 3.028, 11.537], [4.047, 7.937, 16.772], [7.014, 2.368, 16.24], [7.086, 8.62, 15.787], [3.787, 9.661, 16.015], [0.624, 9.729, 19.697], [9.74, 2.698, 18.096], [6.822, 6.958, 14.668], [0.696, 5.96, 19.623], [10.073, 2.922, 14.969], [6.028, 0.774, 13.658], [4.648, 5.463, 15.225], [7.848, 1.619, 14.721], [-0.035, 0.405, 14.366], [9.686, 9.999, 18.088], [3.047, 2.274, 19.228]]}, "run_times": ["melt and quench of 2 cells with the learned potential PET-MAD, 64 runs (164 atoms): 2,065 to 4,685 s each on 4 vCPUs (AMD EPYC, Intel Xeon).", "r²SCAN relaxation, 128 runs (164 atoms): 97 to 764 s each on 16 vCPUs (AMD EPYC, Intel Xeon).", "HSE06 single point, 4 runs (164 atoms): 404 to 773 s each on 16 vCPUs (AMD EPYC, Intel Xeon)."]}